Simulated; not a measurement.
{"formula": "Nb3Al3C", "space_group": "Fd-3m", "property": "electron–phonon coupling and superconductivity", "method": {"name": "Harmonic phonons and their coupling to the electrons by linear response in r²SCAN, without spin–orbit coupling, and then the isotropic Eliashberg equations, with an assumed μ* of 0.13, the conventional value (arXiv:cond-mat/9604124), which we take at the phonons' root mean square energy", "program": "dft", "known_error": "In our tests on 39 superconductors it gave 0.3 to 5.5 times the measured transition temperature, and typically 1.3 times, on 20 its λ was typically 1.5 times the value inferred from experiment, and a few metals that hardly superconduct, or don't, got transitions of up to 12 K."}, "notes": ["The mesh of phonons stands for a supercell 12 Å wide. The electrons' smearing of 0.4 eV, with which the phonons were calculated, can hide a weak charge-density wave. For the sums over the Fermi surface, the phonons and their coupling were interpolated onto a much denser mesh.", "Our own script gets the gap at 0 K, which is Δ and not 2Δ, from the isotropic transition by Mitrović's fit, the coherence length from that gap, and the penetration depth from λ and the plasma energy, as means over directions for a crystal without defects."], "values": {"electron_phonon_coupling_lambda": 0.53, "lambda_by_the_element_that_moves": {"Nb": 0.39, "Al": 0.12, "C": 0.03}, "three_lowest_branches_share_of_lambda_percent": 5, "most_strongly_coupled_share_of_the_zone_that_gives_half_of_lambda_percent": 49, "superconducting_temperature_K": 2.3, "superconducting_temperature_at_other_mu_star_K": {"0.10": 3.7, "0.16": 1.3}, "superconducting_temperature_anisotropic_K": 2.7, "superconducting_temperature_by_mcmillans_formula_K": 2.5, "superconducting_temperature_by_allen_and_dynes_formula_K": 2.6, "superconducting_gap_meV": 0.35, "gap_spread_percent": 67, "london_penetration_depth_nm": 91, "coherence_length_nm": 120, "sommerfeld_coefficient_with_phonon_enhancement_mJ_per_K2_per_mol_of_formula_units": 10, "states_of_both_spins_at_fermi_level_per_eV_per_atom": 0.41, "plasma_energy_eV": 2.7, "root_mean_square_fermi_speed_1e6_m_per_s": 0.31, "coupling_weighted_logarithmic_mean_phonon_energy_meV": 22, "coupling_weighted_root_mean_square_phonon_energy_meV": 27, "lambda_times_mean_square_phonon_energy_meV2": 390, "phonon_energy_below_which_half_of_lambda_lies_meV": 20, "highest_phonon_energy_meV": 75}, "structure": {"origin_choice": 2, "cell": {"a": 11.798}, "sites": [["Nb", "48f", 0.4347, 0.125, 0.125], ["Al", "16c", 0, 0, 0], ["Al", "32e", 0.2124, 0.2124, 0.2124], ["C", "16d", 0.5, 0.5, 0.5]], "relaxed_in": "r²SCAN", "starting_structure": "a calculated one from the Alexandria database"}, "ground_state": {"method": "r²SCAN", "program": "dft", "energy_above_hull_meV_per_atom": 36, "magnetic_order": "none"}, "notes_on_the_results": {"notes": ["The anisotropic transition temperature is from equations that let the gap vary over the Fermi surface, and follow the density of states away from the Fermi level. At a quarter of that temperature, the middle 90% of the states at the Fermi level have gaps of 0.27 to 0.52 meV, a spread of 67% of their mean.", "With an eighth of the points on the mesh for the Fermi surface, λ comes out 3% higher, and the transition 0.3 K higher. The full mesh's density of states is within 3% of the converged one. The phonons' own mesh wasn't refined. At q = (0.5, 0.5, 0.5) in the reciprocal axes of the cell that is given, where a distortion would double the primitive cell, the phonons are merely interpolated, so an instability there could be missed."]}, "run_times": {"this_property": ["r²SCAN single point, 2 runs (28 atoms): 8 s (3×3×3 k-mesh) and 15 s (6×6×6 k-mesh) on 4 vCPUs (AMD EPYC).", "r²SCAN relaxation (28 atoms, 5×5×5 k-mesh, 2 steps): 8 s on 16 vCPUs (Intel Xeon).", "r²SCAN DFPT electron–phonon coupling with its ground state, Boltzmann resistivity and Eliashberg equations (28 atoms, 108 k-points, 4-point q-mesh, 2,048-point fine k- and q-mesh): 84 min on 60 vCPUs (Intel Xeon).", "Together these used 84 vCPU-hours."]}}